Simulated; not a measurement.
{"material": "RuB₂ on 3C-SiC(001)", "family": "contacts to silicon carbide", "design": {"semiconductor": "3C-SiC", "face": "(001)", "contact": "RuB2"}, "name": "RuB₂ on 3C-SiC(001)", "semiconductor": "3C-SiC", "semiconductor_face": "(001)", "contact": "RuB2", "contact_structure": "relaxed from COD 1510818", "contact_space_group": "Pmmn", "spin": "none, so any magnetic order is left out", "terminating_element": null, "segregated_element": null, "method": "Periodic cells of alternating semiconductor and contact, each with two interfaces and its own orientation of the contact, which takes the strain. The learned potential PET-MAD chose each cell's endings and arrangement. Our DFT code then relaxed all but the semiconductor's middle in r²SCAN (PAW, 480 eV). A barrier joins r²SCAN's Fermi level to the bulk's HSE06 band edges through the electrostatic potential in that middle, with spin–orbit coupling in the valence edge. It and the interface energy are means of the cell's two interfaces. The interface energy is against the bulk semiconductor and the strained contact, whose strain energy is the learned potential's, at the chemical potentials given, which are in the middle of any range that is left free, and against the pure element for any added atoms. That with no reservoir has each cell at the potentials that favour it least, of those that the two crystals allow. A relaxation has settled once its forces are under 0.12 eV/Å and the next step promises under 0.03 eV, or once they are under 0.35 eV/Å and two steps have gained under 0.03 eV.", "check_against_measurements": {"summary": "This method failed its comparison with measurements on such contacts. Against 8 published barriers of cleanly laid or reacted contacts on bare 6H-SiC, it was 0.39 eV off (root mean square), and 0.18 eV too high on average. Seven more, on oxygen-covered 3C-SiC, were 0.71 eV too low. Over all 15, the difference between two contacts was 0.51 eV off, which is worse than the 0.41 eV of predicting none, and had the right sign in only 12 of 23 pairs that differ by 0.2 eV or more. Most compounds, and interface energies, are unchecked. The calculated gaps are 0.11 to 0.14 eV under the measured ones in Hara's thesis (Kyoto University). So these values are this method's, and aren't known to be a real contact's.", "properties": {}}, "notes": ["every interface is clean and at 0 K; the search lets the outer 3 to 4 Å of each crystal mix, which for a reactive metal can take up most or all of the contact, as that may be only 11 Å thick", "the search is short and can miss the lowest arrangement, and the barriers have no image lowering or band bending", "the k-mesh is shifted to leave out the zone's centre, so states at a band's very edge aren't sampled; a negative barrier means that the Fermi level lies in the band, and its size is rough", "VASP supplied the band edges' small steps from the k-mesh to the true extrema, and the spin–orbit shift"], "electron_barrier_eV": 0.57, "hole_barrier_eV": 1.65, "hse06_band_gap_eV": 2.22, "interface_energy_J_per_m2": 2.4, "interface_energy_with_no_reservoir_J_per_m2": 3.02, "values_are": "means over the cells", "cells_without_a_result": 0, "barrier_standard_error_eV": 0.19, "barrier_standard_error_is": "from the 0.27 eV by which such a contact's cells usually scatter", "chemical_potentials_against_the_elements_eV": {"Si": -0.36, "C": -0.36, "Ru": -0.47, "B": -0.23}, "cells": [{"contact_face": "(101)", "contact_strains_percent": [4.9, -1.7], "area_angstrom2": 47.4, "formula": "C50B42Ru24Si55", "electron_barrier_eV": 0.65, "hole_barrier_eV": 1.57, "interface_energy_J_per_m2": 2.32, "rough_electron_barriers_at_the_semiconductors_upper_and_lower_faces_from_the_field_in_its_middle_eV": [0.76, 0.54], "k_mesh": [4, 4, 1], "largest_force_eV_per_angstrom": 0.12, "relaxation_settled": true, "thickest_mixed_layer_angstrom": 0.0, "contact_atoms": 66, "contact_atoms_over_3.6_angstrom_from_the_semiconductors": 41, "structure_from_the_learned_potential": {"lattice_angstrom": [[3.079, 6.157, 0.0], [-6.157, 3.079, 0.0], [-0.204, 1.409, 37.094]], "species": ["Ru", "Ru", "B", "B", "B", "B", "B", "B", "B", "B", "Ru", "Ru", "Ru", "Ru", "B", "B", "Si", "Si", "Si", "Si", "Si", "C", "C", "C", "C", "C", "Si", "Si", "Si", "Si", "Si", "C", "C", "C", "C", "C", "Si", "Si", "Si", "Si", "Si", "C", "C", "C", "C", "C", "Si", "Si", "Si", "Si", "Si", "C", "C", "C", "C", "C", "Si", "Si", "Si", "Si", "Si", "C", "C", "C", "C", "C", "Si", "Si", "Si", "Si", "Si", "C", "C", "C", "C", "C", "Si", "Si", "Si", "Si", "Si", "C", "C", "C", "C", "C", "Si", "Si", "Si", "Si", "Si", "C", "C", "C", "C", "C", "Si", "Si", "Si", "Si", "Si", "C", "C", "C", "C", "C", "Si", "Si", "Si", "Si", "Si", "C", "C", "C", "C", "C", "Si", "Si", "Si", "Si", "Si", "Ru", "Ru", "Ru", "Ru", "B", "B", "B", "B", "B", "B", "B", "B", "Ru", "Ru", "Ru", "Ru", "B", "B", "B", "B", "B", "B", "B", "B", "Ru", "Ru", "Ru", "Ru", "B", "B", "B", "B", "B", "B", "B", "B", "Ru", "Ru", "Ru", "Ru", "B", "B", "B", "B", "B", "B", "B", "B", "Ru", "Ru"], "cartesian_positions_angstrom": [[-5.379, 4.592, -16.779], [-0.72, 6.124, -16.62], [-3.42, 3.679, -16.007], [-1.665, 4.206, -15.988], [1.154, 5.149, -15.937], [-3.225, 8.862, -15.906], [1.189, 3.297, -15.469], [-0.678, 2.611, -15.412], [-3.425, 1.885, -15.326], [-2.127, 7.46, -15.268], [-2.92, 5.556, -14.829], [1.468, 6.904, -14.636], [-4.816, 3.291, -14.462], [-0.247, 4.469, -14.441], [1.494, 3.027, -13.801], [-1.438, 2.771, -13.799], [-3.107, 3.079, -12.647], [0.171, 6.184, -12.621], [-0.049, 0.058, -12.581], [-3.13, 6.132, -12.513], [0.104, 3.085, -12.384], [-0.04, 7.695, -11.499], [-3.09, 7.716, -11.483], [-3.069, 4.593, -11.448], [0.038, 4.666, -11.396], [-0.017, 1.521, -11.381], [-1.545, 7.701, -10.384], [-1.533, 4.634, -10.358], [-1.573, 1.546, -10.355], [-4.603, 4.604, -10.34], [1.559, 4.638, -10.33], [-1.548, 6.172, -9.271], [-1.547, 3.088, -9.269], [-4.616, 3.067, -9.263], [-4.608, 6.159, -9.262], [1.538, 6.173, -9.253], [-0.001, 3.08, -8.178], [-0.006, 6.163, -8.172], [-3.079, 3.081, -8.169], [-3.075, 6.163, -8.168], [-6.155, 3.085, -8.168], [-0.004, 4.62, -7.086], [-3.079, 4.621, -7.08], [0.002, 1.544, -7.081], [-3.079, 7.702, -7.079], [-3.079, 1.542, -7.079], [1.537, 4.62, -5.992], [-1.538, 1.541, -5.99], [-1.539, 4.618, -5.99], [-1.539, 7.7, -5.988], [-4.617, 4.622, -5.989], [-4.618, 3.082, -4.9], [1.539, 3.082, -4.901], [1.539, 6.158, -4.901], [-1.539, 3.08, -4.9], [-1.54, 6.158, -4.901], [0.0, 6.157, -3.81], [-3.079, 3.079, -3.81], [-3.079, 6.157, -3.81], [0.0, 0.0, -3.81], [0.0, 3.079, -3.81], [-3.079, 1.539, -2.721], [-3.079, 4.618, -2.721], [-3.079, 7.696, -2.721], [0.0, 1.539, -2.721], [0.0, 4.618, -2.721], [1.539, 4.618, -1.633], [-1.539, 1.539, -1.633], [-1.539, 4.618, -1.633], [-1.539, 7.696, -1.633], [-4.618, 4.618, -1.633], [1.539, 6.157, -0.544], [-1.539, 3.079, -0.544], [-1.539, 6.157, -0.544], [-4.618, 3.079, -0.544], [1.539, 3.079, -0.544], [-3.079, 6.157, 0.544], [0.0, 0.0, 0.544], [0.0, 3.079, 0.544], [0.0, 6.157, 0.544], [-3.079, 3.079, 0.544], [-3.079, 7.696, 1.633], [0.0, 1.539, 1.633], [0.0, 4.618, 1.633], [-3.079, 1.539, 1.633], [-3.079, 4.618, 1.633], [-1.539, 4.618, 2.721], [-1.539, 7.696, 2.721], [-4.618, 4.618, 2.721], [1.539, 4.618, 2.721], [-1.539, 1.539, 2.721], [-1.539, 6.157, 3.81], [-4.618, 3.079, 3.81], [1.539, 3.079, 3.81], [1.539, 6.157, 3.81], [-1.539, 3.079, 3.81], [-0.003, 3.075, 4.904], [0.007, 6.152, 4.893], [-3.071, 3.081, 4.896], [-3.081, 6.159, 4.902], [-0.009, -0.002, 4.91], [-3.037, 1.532, 5.967], [-3.084, 4.623, 5.987], [-0.003, 4.62, 5.994], [-0.028, 1.538, 6.002], [-3.083, 7.691, 6.013], [-1.478, 7.691, 7.032], [-4.64, 4.618, 7.062], [-1.546, 4.609, 7.082], [1.514, 4.604, 7.115], [-1.549, 1.543, 7.137], [-4.568, 3.072, 8.076], [-1.482, 6.169, 8.124], [1.449, 3.046, 8.166], [-1.589, 3.09, 8.23], [1.55, 6.172, 8.282], [-3.099, 6.427, 9.095], [-2.896, 8.756, 9.193], [-0.043, 5.905, 9.297], [-3.159, 3.296, 9.317], [-0.088, 3.008, 9.382], [-1.233, 0.839, 10.605], [-2.795, 5.162, 10.938], [0.124, 4.52, 11.192], [-4.616, 2.886, 11.272], [-0.837, 2.617, 11.649], [-4.216, 6.54, 11.691], [-2.662, 2.04, 11.714], [-2.399, 7.126, 11.784], [0.476, 6.388, 12.25], [0.15, 1.111, 12.271], [-1.315, 5.715, 12.309], [-4.21, 4.732, 12.339], [2.318, 5.371, 12.948], [-2.23, 3.74, 13.147], [0.584, 2.862, 13.457], [-0.911, 7.499, 13.461], [-0.34, 0.998, 14.106], [-1.853, 5.612, 14.13], [-3.677, 4.995, 14.136], [0.939, 6.562, 14.106], [-3.642, 3.208, 14.679], [0.981, 4.766, 14.626], [-2.366, 8.782, 14.638], [-0.809, 4.156, 14.673], [-3.294, 6.901, 15.309], [-1.752, 2.242, 15.396], [-5.052, 4.42, 15.777], [-0.414, 5.983, 15.756], [-2.898, 8.697, 16.454], [-1.355, 4.078, 16.466], [-3.162, 3.472, 16.479], [1.46, 5.023, 16.438], [-3.129, 1.679, 17.002], [1.501, 3.23, 16.969], [-1.852, 7.241, 16.984], [-0.303, 2.624, 16.987], [-2.769, 5.357, 17.672], [-1.246, 0.717, 17.692], [-4.542, 2.884, 18.113], [0.097, 4.459, 18.06], [-2.387, 7.168, 18.812], [-0.844, 2.541, 18.77], [-2.652, 1.935, 18.797], [-4.18, 6.57, 18.774], [0.467, 6.315, 19.335], [-4.153, 4.768, 19.309], [-1.325, 5.71, 19.322], [0.19, 1.076, 19.335], [-2.278, 3.784, 20.007], [2.334, 5.376, 20.015]]}, "structure_relaxed_in_r2scan": {"lattice_angstrom": [[3.079, 6.157, 0.0], [-6.157, 3.079, 0.0], [-0.246, 1.427, 37.075]], "species": ["Ru", "Ru", "B", "B", "B", "B", "B", "B", "B", "B", "Ru", "Ru", "Ru", "Ru", "B", "B", "Si", "Si", "Si", "Si", "Si", "C", "C", "C", "C", "C", "Si", "Si", "Si", "Si", "Si", "C", "C", "C", "C", "C", "Si", "Si", "Si", "Si", "Si", "C", "C", "C", "C", "C", "Si", "Si", "Si", "Si", "Si", "C", "C", "C", "C", "C", "Si", "Si", "Si", "Si", "Si", "C", "C", "C", "C", "C", "Si", "Si", "Si", "Si", "Si", "C", "C", "C", "C", "C", "Si", "Si", "Si", "Si", "Si", "C", "C", "C", "C", "C", "Si", "Si", "Si", "Si", "Si", "C", "C", "C", "C", "C", "Si", "Si", "Si", "Si", "Si", "C", "C", "C", "C", "C", "Si", "Si", "Si", "Si", "Si", "C", "C", "C", "C", "C", "Si", "Si", "Si", "Si", "Si", "Ru", "Ru", "Ru", "Ru", "B", "B", "B", "B", "B", "B", "B", "B", "Ru", "Ru", "Ru", "Ru", "B", "B", "B", "B", "B", "B", "B", "B", "Ru", "Ru", "Ru", "Ru", "B", "B", "B", "B", "B", "B", "B", "B", "Ru", "Ru", "Ru", "Ru", "B", "B", "B", "B", "B", "B", "B", "B", "Ru", "Ru"], "cartesian_positions_angstrom": [[-5.309, 4.56, -16.771], [-0.656, 6.08, -16.563], [-3.365, 3.617, -15.99], [-1.621, 4.168, -15.986], [1.197, 5.083, -15.878], [-3.178, 8.793, -15.882], [1.237, 3.24, -15.444], [-0.668, 2.55, -15.382], [-3.387, 1.851, -15.265], [-2.088, 7.415, -15.218], [-2.904, 5.515, -14.872], [1.478, 6.855, -14.637], [-4.8, 3.326, -14.469], [-0.231, 4.382, -14.398], [1.508, 2.777, -13.785], [-1.485, 2.738, -13.797], [-3.126, 3.068, -12.612], [0.187, 6.185, -12.627], [-0.019, 0.072, -12.579], [-3.104, 6.12, -12.526], [0.161, 3.08, -12.358], [-0.04, 7.683, -11.484], [-3.09, 7.715, -11.492], [-3.066, 4.593, -11.432], [0.044, 4.67, -11.4], [-0.018, 1.527, -11.366], [-1.549, 7.694, -10.379], [-1.534, 4.629, -10.354], [-1.572, 1.544, -10.342], [-4.598, 4.606, -10.326], [1.57, 4.636, -10.327], [-1.547, 6.166, -9.267], [-1.546, 3.087, -9.263], [-4.619, 3.065, -9.258], [-4.608, 6.16, -9.256], [1.541, 6.168, -9.247], [-0.0, 3.08, -8.173], [-0.006, 6.16, -8.171], [-3.08, 3.08, -8.168], [-3.075, 6.161, -8.164], [-6.154, 3.084, -8.164], [-0.004, 4.619, -7.083], [-3.08, 4.619, -7.078], [0.004, 1.544, -7.078], [-3.079, 7.7, -7.077], [-3.078, 1.541, -7.079], [1.538, 4.619, -5.99], [-1.538, 1.54, -5.989], [-1.54, 4.617, -5.989], [-1.539, 7.699, -5.988], [-4.617, 4.621, -5.987], [-4.618, 3.08, -4.899], [1.538, 3.081, -4.9], [1.539, 6.158, -4.901], [-1.539, 3.079, -4.9], [-1.539, 6.158, -4.901], [0.0, 6.157, -3.81], [-3.079, 3.079, -3.81], [-3.079, 6.157, -3.81], [0.0, 0.0, -3.81], [0.0, 3.079, -3.81], [-3.079, 1.539, -2.721], [-3.079, 4.618, -2.721], [-3.079, 7.696, -2.721], [0.0, 1.539, -2.721], [0.0, 4.618, -2.721], [1.539, 4.618, -1.633], [-1.539, 1.539, -1.633], [-1.539, 4.618, -1.633], [-1.539, 7.696, -1.633], [-4.618, 4.618, -1.633], [1.539, 6.157, -0.544], [-1.539, 3.079, -0.544], [-1.539, 6.157, -0.544], [-4.618, 3.079, -0.544], [1.539, 3.079, -0.544], [-3.079, 6.157, 0.544], [0.0, 0.0, 0.544], [0.0, 3.079, 0.544], [0.0, 6.157, 0.544], [-3.079, 3.079, 0.544], [-3.079, 7.696, 1.633], [0.0, 1.539, 1.633], [0.0, 4.618, 1.633], [-3.079, 1.539, 1.633], [-3.079, 4.618, 1.633], [-1.539, 4.618, 2.721], [-1.539, 7.696, 2.721], [-4.618, 4.618, 2.721], [1.539, 4.618, 2.721], [-1.539, 1.539, 2.721], [-1.539, 6.157, 3.81], [-4.618, 3.079, 3.81], [1.539, 3.079, 3.81], [1.539, 6.157, 3.81], [-1.539, 3.079, 3.81], [-0.002, 3.075, 4.904], [0.007, 6.155, 4.89], [-3.072, 3.084, 4.893], [-3.083, 6.162, 4.903], [-0.01, -0.003, 4.912], [-3.042, 1.535, 5.957], [-3.085, 4.625, 5.981], [-0.001, 4.625, 5.987], [-0.023, 1.535, 5.997], [-3.091, 7.693, 6.021], [-1.476, 7.693, 7.028], [-4.638, 4.616, 7.062], [-1.547, 4.615, 7.065], [1.501, 4.596, 7.126], [-1.553, 1.552, 7.122], [-4.556, 3.067, 8.075], [-1.495, 6.166, 8.11], [1.438, 3.034, 8.176], [-1.572, 3.096, 8.198], [1.524, 6.186, 8.281], [-3.109, 6.43, 9.093], [-2.907, 8.784, 9.181], [-0.085, 5.88, 9.306], [-3.122, 3.304, 9.296], [-0.093, 3.012, 9.396], [-1.336, 0.863, 10.552], [-2.757, 5.193, 10.946], [0.083, 4.532, 11.253], [-4.575, 2.878, 11.254], [-0.818, 2.637, 11.613], [-4.237, 6.526, 11.652], [-2.632, 2.068, 11.778], [-2.423, 7.125, 11.786], [0.488, 6.39, 12.282], [0.149, 1.089, 12.237], [-1.304, 5.772, 12.343], [-4.21, 4.748, 12.292], [2.341, 5.36, 12.963], [-2.215, 3.773, 13.127], [0.587, 2.852, 13.439], [-0.899, 7.55, 13.461], [-0.329, 1.007, 14.093], [-1.832, 5.641, 14.128], [-3.671, 4.998, 14.108], [0.951, 6.573, 14.108], [-3.622, 3.237, 14.676], [0.988, 4.773, 14.615], [-2.366, 8.797, 14.636], [-0.796, 4.172, 14.658], [-3.284, 6.9, 15.316], [-1.747, 2.246, 15.398], [-5.032, 4.428, 15.78], [-0.411, 5.994, 15.761], [-2.883, 8.698, 16.452], [-1.338, 4.08, 16.453], [-3.16, 3.466, 16.48], [1.457, 5.022, 16.431], [-3.123, 1.689, 17.006], [1.511, 3.239, 16.961], [-1.856, 7.24, 16.986], [-0.306, 2.627, 16.977], [-2.758, 5.352, 17.668], [-1.243, 0.72, 17.682], [-4.542, 2.88, 18.135], [0.096, 4.458, 18.051], [-2.367, 7.155, 18.821], [-0.828, 2.534, 18.767], [-2.652, 1.919, 18.808], [-4.172, 6.561, 18.762], [0.481, 6.306, 19.342], [-4.13, 4.756, 19.305], [-1.319, 5.698, 19.327], [0.176, 1.065, 19.341], [-2.268, 3.766, 19.986], [2.328, 5.365, 19.997]]}}, {"contact_face": "(010)", "contact_strains_percent": [2.3, -4.0], "area_angstrom2": 56.9, "formula": "C54B50Ru31Si60", "electron_barrier_eV": 0.49, "hole_barrier_eV": 1.73, "interface_energy_J_per_m2": 2.48, "rough_electron_barriers_at_the_semiconductors_upper_and_lower_faces_from_the_field_in_its_middle_eV": [0.13, 0.85], "k_mesh": [4, 4, 1], "largest_force_eV_per_angstrom": 0.227, "relaxation_settled": true, "thickest_mixed_layer_angstrom": 0.0, "contact_atoms": 81, "contact_atoms_over_3.6_angstrom_from_the_semiconductors": 52, "structure_from_the_learned_potential": {"lattice_angstrom": [[3.079, 6.157, 0.0], [-6.157, 6.157, 0.0], [-0.877, 0.881, 34.945]], "species": ["B", "B", "B", "B", "B", "Ru", "Ru", "Ru", "Ru", "Ru", "B", "B", "B", "B", "B", "B", "B", "B", "B", "B", "Ru", "Ru", "Ru", "Ru", "Ru", "Si", "Si", "Si", "Si", "Si", "Si", "C", "C", "C", "C", "C", "C", "Si", "Si", "Si", "Si", "Si", "Si", "C", "C", "C", "C", "C", "C", "Si", "Si", "Si", "Si", "Si", "Si", "C", "C", "C", "C", "C", "C", "Si", "Si", "Si", "Si", "Si", "Si", "C", "C", "C", "C", "C", "C", "Si", "Si", "Si", "Si", "Si", "Si", "C", "C", "C", "C", "C", "C", "Si", "Si", "Si", "Si", "Si", "Si", "C", "C", "C", "C", "C", "C", "Si", "Si", "Si", "Si", "Si", "Si", "C", "C", "C", "C", "C", "C", "Si", "Si", "Si", "Si", "Si", "Si", "C", "C", "C", "C", "C", "C", "Si", "Si", "Si", "Si", "Si", "Si", "C", "C", "C", "C", "C", "C", "Si", "Si", "Si", "Si", "Si", "Si", "Ru", "Ru", "Ru", "Ru", "Ru", "Ru", "B", "B", "B", "B", "B", "B", "B", "B", "B", "B", "Ru", "Ru", "Ru", "Ru", "Ru", "B", "B", "B", "B", "B", "B", "B", "B", "B", "B", "Ru", "Ru", "Ru", "Ru", "Ru", "B", "B", "B", "B", "B", "B", "B", "B", "B", "B", "Ru", "Ru", "Ru", "Ru", "Ru", "B", "B", "B", "B", "B"], "cartesian_positions_angstrom": [[0.743, 3.117, -15.381], [-1.716, 1.895, -15.381], [-2.934, 10.492, -15.372], [-1.116, 6.804, -15.366], [-3.564, 5.571, -15.335], [2.261, 6.254, -14.544], [-4.52, 7.47, -14.524], [-0.236, 5.023, -14.521], [-2.04, 8.7, -14.504], [-2.662, 3.801, -14.44], [-1.672, 1.861, -13.556], [0.747, 3.056, -13.552], [-2.905, 10.459, -13.534], [-1.124, 6.775, -13.492], [-3.551, 5.568, -13.467], [0.628, 6.423, -13.074], [0.04, 1.451, -13.045], [-3.678, 8.869, -13.023], [-1.201, 10.064, -12.964], [-1.811, 5.162, -12.932], [1.514, 4.638, -12.513], [-0.887, 3.298, -12.257], [-5.214, 5.755, -12.245], [-2.852, 7.178, -12.229], [-0.261, 8.219, -12.228], [1.397, 7.832, -10.452], [-4.445, 7.599, -10.439], [-1.88, 4.598, -10.374], [-4.292, 4.654, -10.339], [1.549, 4.608, -10.323], [-1.556, 7.683, -10.309], [1.552, 6.207, -9.337], [-4.626, 9.194, -9.319], [-1.57, 9.252, -9.259], [-1.511, 6.14, -9.258], [-4.577, 6.173, -9.2], [-1.585, 3.083, -9.203], [-6.143, 6.178, -8.199], [-0.018, 3.071, -8.199], [0.015, 6.156, -8.191], [-3.09, 9.242, -8.18], [-0.029, 9.232, -8.14], [-3.051, 6.169, -8.138], [0.017, 4.614, -7.102], [-3.096, 10.79, -7.101], [-0.002, 1.544, -7.091], [-0.007, 7.682, -7.074], [-3.071, 7.715, -7.067], [-3.081, 4.622, -7.061], [1.539, 4.621, -5.994], [-1.531, 4.616, -5.995], [-1.549, 10.782, -5.992], [-1.539, 1.538, -5.993], [-4.62, 7.703, -5.992], [-1.538, 7.697, -5.98], [-1.536, 3.078, -4.902], [-1.538, 6.154, -4.898], [-1.541, 9.242, -4.898], [-4.622, 6.163, -4.901], [1.538, 3.083, -4.9], [1.539, 6.158, -4.9], [3.079, 6.157, -3.81], [0.0, 3.079, -3.81], [0.0, 6.157, -3.81], [0.0, 9.236, -3.81], [-3.079, 6.157, -3.81], [-3.079, 9.236, -3.81], [0.0, 1.539, -2.721], [0.0, 4.618, -2.721], [0.0, 7.696, -2.721], [-3.079, 4.618, -2.721], [-3.079, 7.696, -2.721], [-3.079, 10.775, -2.721], [-1.539, 10.775, -1.633], [-4.618, 7.696, -1.633], [1.539, 4.618, -1.633], [1.539, 7.696, -1.633], [-1.539, 4.618, -1.633], [-1.539, 7.696, -1.633], [-4.618, 6.157, -0.544], [1.539, 3.079, -0.544], [1.539, 6.157, -0.544], [-1.539, 3.079, -0.544], [-1.539, 6.157, -0.544], [-1.539, 9.236, -0.544], [0.0, 9.236, 0.544], [-3.079, 6.157, 0.544], [-3.079, 9.236, 0.544], [3.079, 6.157, 0.544], [0.0, 3.079, 0.544], [0.0, 6.157, 0.544], [-3.079, 4.618, 1.633], [-3.079, 7.696, 1.633], [-3.079, 10.775, 1.633], [0.0, 1.539, 1.633], [0.0, 4.618, 1.633], [0.0, 7.696, 1.633], [1.539, 7.696, 2.721], [-1.539, 4.618, 2.721], [-1.539, 7.696, 2.721], [-1.539, 10.775, 2.721], [-4.618, 7.696, 2.721], [1.539, 4.618, 2.721], [-1.539, 3.079, 3.81], [-1.539, 6.157, 3.81], [-1.539, 9.236, 3.81], [-4.618, 6.157, 3.81], [1.539, 3.079, 3.81], [1.539, 6.157, 3.81], [3.084, 6.155, 4.902], [-0.004, 3.076, 4.899], [0.001, 6.156, 4.894], [0.001, 9.239, 4.902], [-3.082, 6.15, 4.903], [-3.076, 9.234, 4.893], [0.01, 7.691, 5.984], [-3.088, 7.7, 5.983], [-0.006, 4.616, 5.987], [-3.053, 10.769, 5.989], [-0.012, 1.539, 6.004], [-3.085, 4.614, 6.01], [1.556, 4.625, 7.028], [-1.535, 7.695, 7.048], [-4.622, 7.684, 7.078], [-1.545, 4.624, 7.094], [1.527, 7.696, 7.1], [-1.534, 10.757, 7.139], [-1.579, 6.176, 8.129], [1.558, 3.107, 8.14], [1.539, 6.135, 8.176], [-1.49, 9.18, 8.199], [-4.636, 6.16, 8.196], [-1.564, 3.09, 8.203], [-3.041, 8.865, 9.198], [-0.026, 2.955, 9.198], [-0.091, 6.36, 9.223], [-3.087, 6.299, 9.329], [0.05, 0.18, 9.368], [-3.042, 3.053, 9.434], [1.468, 4.682, 9.953], [1.298, 7.201, 11.147], [-3.507, 4.717, 11.156], [0.741, 2.176, 11.224], [-0.979, 5.86, 11.365], [-2.853, 9.452, 11.425], [-2.644, 2.876, 11.904], [2.242, 5.258, 11.94], [-4.462, 6.513, 11.993], [-0.101, 4.052, 12.017], [-1.976, 7.704, 12.101], [-0.913, 2.438, 12.463], [-2.104, 11.06, 12.465], [-2.723, 6.117, 12.526], [-0.236, 7.367, 12.542], [1.595, 3.618, 12.552], [0.066, 0.491, 13.428], [-1.768, 4.187, 13.47], [-1.136, 9.127, 13.51], [-3.619, 7.876, 13.521], [0.705, 5.412, 13.534], [-0.873, 2.391, 14.324], [-2.104, 11.021, 14.328], [-2.724, 6.084, 14.365], [-0.237, 7.333, 14.367], [1.601, 3.632, 14.381], [2.339, 5.256, 14.908], [-2.584, 2.794, 14.912], [-4.474, 6.476, 14.903], [-0.156, 4.019, 14.906], [-1.983, 7.718, 14.924], [-2.935, 9.619, 15.806], [1.377, 7.154, 15.795], [-3.562, 4.689, 15.784], [0.752, 2.23, 15.785], [-1.099, 5.927, 15.805], [2.333, 5.25, 16.699], [-2.601, 2.784, 16.699], [-4.458, 6.474, 16.694], [-0.143, 4.016, 16.694], [-1.991, 7.71, 16.708], [1.602, 3.607, 17.227], [-0.24, 7.302, 17.229], [-2.084, 10.996, 17.242], [-0.859, 2.379, 17.222], [-2.72, 6.071, 17.231], [0.716, 5.392, 18.126], [-1.142, 9.085, 18.135], [0.096, 0.463, 18.145], [-1.755, 4.175, 18.126], [-3.611, 7.854, 18.131], [1.607, 3.602, 19.021], [-0.249, 7.291, 19.016], [-2.067, 10.988, 19.042], [-0.852, 2.382, 18.999], [-2.732, 6.065, 19.022]]}, "structure_relaxed_in_r2scan": {"lattice_angstrom": [[3.079, 6.157, 0.0], [-6.157, 6.157, 0.0], [-1.064, 0.874, 34.903]], "species": ["B", "B", "B", "B", "B", "Ru", "Ru", "Ru", "Ru", "Ru", "B", "B", "B", "B", "B", "B", "B", "B", "B", "B", "Ru", "Ru", "Ru", "Ru", "Ru", "Si", "Si", "Si", "Si", "Si", "Si", "C", "C", "C", "C", "C", "C", "Si", "Si", "Si", "Si", "Si", "Si", "C", "C", "C", "C", "C", "C", "Si", "Si", "Si", "Si", "Si", "Si", "C", "C", "C", "C", "C", "C", "Si", "Si", "Si", "Si", "Si", "Si", "C", "C", "C", "C", "C", "C", "Si", "Si", "Si", "Si", "Si", "Si", "C", "C", "C", "C", "C", "C", "Si", "Si", "Si", "Si", "Si", "Si", "C", "C", "C", "C", "C", "C", "Si", "Si", "Si", "Si", "Si", "Si", "C", "C", "C", "C", "C", "C", "Si", "Si", "Si", "Si", "Si", "Si", "C", "C", "C", "C", "C", "C", "Si", "Si", "Si", "Si", "Si", "Si", "C", "C", "C", "C", "C", "C", "Si", "Si", "Si", "Si", "Si", "Si", "Ru", "Ru", "Ru", "Ru", "Ru", "Ru", "B", "B", "B", "B", "B", "B", "B", "B", "B", "B", "Ru", "Ru", "Ru", "Ru", "Ru", "B", "B", "B", "B", "B", "B", "B", "B", "B", "B", "Ru", "Ru", "Ru", "Ru", "Ru", "B", "B", "B", "B", "B", "B", "B", "B", "B", "B", "Ru", "Ru", "Ru", "Ru", "Ru", "B", "B", "B", "B", "B"], "cartesian_positions_angstrom": [[0.799, 3.057, -15.361], [-1.658, 1.825, -15.357], [-2.881, 10.434, -15.35], [-1.058, 6.748, -15.345], [-3.509, 5.495, -15.319], [2.327, 6.182, -14.528], [-4.448, 7.399, -14.529], [-0.187, 4.95, -14.528], [-1.996, 8.628, -14.48], [-2.603, 3.72, -14.433], [-1.626, 1.804, -13.543], [0.808, 2.998, -13.544], [-2.852, 10.415, -13.535], [-1.076, 6.713, -13.509], [-3.492, 5.489, -13.48], [0.676, 6.359, -13.039], [0.084, 1.432, -13.01], [-3.632, 8.83, -13.04], [-1.155, 10.02, -12.929], [-1.766, 5.108, -12.943], [1.562, 4.59, -12.49], [-0.858, 3.285, -12.26], [-5.166, 5.776, -12.29], [-2.805, 7.118, -12.266], [-0.233, 8.173, -12.251], [1.363, 7.83, -10.423], [-4.47, 7.569, -10.466], [-1.857, 4.576, -10.345], [-4.266, 4.647, -10.326], [1.51, 4.626, -10.291], [-1.551, 7.695, -10.307], [1.544, 6.216, -9.307], [-4.623, 9.189, -9.312], [-1.567, 9.245, -9.246], [-1.515, 6.145, -9.252], [-4.584, 6.173, -9.192], [-1.568, 3.072, -9.182], [-6.142, 6.176, -8.186], [-0.007, 3.06, -8.181], [0.008, 6.157, -8.175], [-3.092, 9.241, -8.175], [-0.027, 9.223, -8.131], [-3.056, 6.174, -8.136], [0.011, 4.613, -7.09], [-3.093, 10.786, -7.089], [0.001, 1.539, -7.073], [-0.013, 7.68, -7.059], [-3.067, 7.716, -7.06], [-3.077, 4.621, -7.067], [1.537, 4.618, -5.995], [-1.535, 4.612, -5.991], [-1.544, 10.783, -5.994], [-1.54, 1.538, -5.989], [-4.616, 7.7, -5.99], [-1.541, 7.7, -5.973], [-1.536, 3.076, -4.895], [-1.538, 6.154, -4.894], [-1.54, 9.245, -4.892], [-4.621, 6.161, -4.896], [1.54, 3.082, -4.895], [1.54, 6.155, -4.897], [3.079, 6.157, -3.81], [0.0, 3.079, -3.81], [0.0, 6.157, -3.81], [0.0, 9.236, -3.81], [-3.079, 6.157, -3.81], [-3.079, 9.236, -3.81], [0.0, 1.539, -2.721], [0.0, 4.618, -2.721], [0.0, 7.696, -2.721], [-3.079, 4.618, -2.721], [-3.079, 7.696, -2.721], [-3.079, 10.775, -2.721], [-1.539, 10.775, -1.633], [-4.618, 7.696, -1.633], [1.539, 4.618, -1.633], [1.539, 7.696, -1.633], [-1.539, 4.618, -1.633], [-1.539, 7.696, -1.633], [-4.618, 6.157, -0.544], [1.539, 3.079, -0.544], [1.539, 6.157, -0.544], [-1.539, 3.079, -0.544], [-1.539, 6.157, -0.544], [-1.539, 9.236, -0.544], [0.0, 9.236, 0.544], [-3.079, 6.157, 0.544], [-3.079, 9.236, 0.544], [3.079, 6.157, 0.544], [0.0, 3.079, 0.544], [0.0, 6.157, 0.544], [-3.079, 4.618, 1.633], [-3.079, 7.696, 1.633], [-3.079, 10.775, 1.633], [0.0, 1.539, 1.633], [0.0, 4.618, 1.633], [0.0, 7.696, 1.633], [1.539, 7.696, 2.721], [-1.539, 4.618, 2.721], [-1.539, 7.696, 2.721], [-1.539, 10.775, 2.721], [-4.618, 7.696, 2.721], [1.539, 4.618, 2.721], [-1.539, 3.079, 3.81], [-1.539, 6.157, 3.81], [-1.539, 9.236, 3.81], [-4.618, 6.157, 3.81], [1.539, 3.079, 3.81], [1.539, 6.157, 3.81], [3.083, 6.16, 4.896], [-0.003, 3.074, 4.906], [-0.0, 6.156, 4.89], [0.001, 9.238, 4.904], [-3.082, 6.153, 4.892], [-3.079, 9.236, 4.893], [0.003, 7.682, 5.984], [-3.094, 7.695, 5.974], [-0.002, 4.625, 5.992], [-3.051, 10.781, 5.985], [-0.007, 1.531, 6.011], [-3.071, 4.625, 5.996], [1.562, 4.644, 7.027], [-1.555, 7.691, 7.037], [-4.612, 7.665, 7.084], [-1.541, 4.626, 7.093], [1.523, 7.703, 7.101], [-1.52, 10.768, 7.105], [-1.586, 6.182, 8.151], [1.563, 3.1, 8.103], [1.556, 6.161, 8.179], [-1.497, 9.195, 8.128], [-4.599, 6.153, 8.222], [-1.569, 3.09, 8.185], [-3.016, 9.097, 9.167], [-0.03, 2.963, 9.167], [-0.073, 6.44, 9.236], [-3.061, 5.98, 9.367], [0.072, 0.231, 9.412], [-3.074, 2.962, 9.397], [1.48, 4.673, 9.857], [1.208, 7.072, 11.236], [-3.618, 4.555, 11.177], [0.617, 2.11, 11.171], [-1.112, 5.768, 11.298], [-2.953, 9.367, 11.398], [-2.743, 2.748, 11.918], [2.172, 5.143, 11.943], [-4.594, 6.429, 11.946], [-0.26, 3.968, 12.007], [-2.089, 7.586, 12.084], [-1.019, 2.367, 12.469], [-2.227, 10.987, 12.473], [-2.872, 6.026, 12.498], [-0.369, 7.271, 12.54], [1.46, 3.539, 12.52], [-0.067, 0.426, 13.416], [-1.896, 4.118, 13.466], [-1.269, 9.058, 13.47], [-3.747, 7.797, 13.482], [0.578, 5.339, 13.47], [-0.999, 2.32, 14.301], [-2.23, 10.954, 14.31], [-2.863, 6.007, 14.334], [-0.371, 7.256, 14.344], [1.476, 3.56, 14.333], [2.207, 5.184, 14.873], [-2.719, 2.721, 14.884], [-4.601, 6.4, 14.88], [-0.272, 3.955, 14.87], [-2.124, 7.647, 14.886], [-3.068, 9.555, 15.781], [1.253, 7.089, 15.77], [-3.693, 4.619, 15.778], [0.622, 2.167, 15.745], [-1.226, 5.855, 15.758], [2.203, 5.179, 16.67], [-2.734, 2.705, 16.675], [-4.585, 6.406, 16.67], [-0.274, 3.942, 16.662], [-2.113, 7.635, 16.672], [1.469, 3.538, 17.196], [-0.376, 7.23, 17.208], [-2.22, 10.931, 17.227], [-0.986, 2.312, 17.197], [-2.843, 6.006, 17.202], [0.587, 5.316, 18.096], [-1.263, 9.011, 18.11], [-0.038, 0.393, 18.116], [-1.886, 4.098, 18.098], [-3.735, 7.784, 18.109], [1.48, 3.538, 18.991], [-0.382, 7.227, 18.993], [-2.207, 10.913, 19.016], [-0.986, 2.309, 18.978], [-2.862, 5.988, 18.999]]}}], "notes_on_the_results": {"notes": ["the search could add or remove atoms at the chemical potentials given, as if from a reservoir, and the interface energy includes what that gained; had the two crystals been their only source, with pure elements left over, the same cells would give 3.02 J/m², or less if those elements reacted in turn"]}, "run_times": ["structure search with the learned potential PET-MAD, 2 runs (171 to 195 atoms): 718 to 1,267 s each on 16 vCPUs (AMD EPYC).", "r²SCAN relaxation in our DFT code, 2 runs (171 to 195 atoms): 148 to 335 s each on 16 vCPUs (AMD EPYC, Intel Xeon).", "r²SCAN single point in our DFT code (171 atoms): 599 s on 16 vCPUs (Intel Xeon).", "r²SCAN single point in our DFT code (195 atoms): 172 s on 16 vCPUs (Intel Xeon)."]}